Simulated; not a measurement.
{"formula": "TaSeAt", "space_group": "F-43m", "property": "electric field gradients and quadrupole couplings", "method": {"name": "r²SCAN+rVV10", "program": "dft", "known_error": "In our tests on 74 crystals, none a known magnet or with a U, 83 quadrupole couplings lay typically 10% from the measured ones, but small ones can be far off, and in four salts with nearly degenerate d orbitals Fe's Mössbauer splittings were mostly 1.6 to 3 times too large."}, "notes": ["The gradients are for atoms at rest. Vzz is the tensor's principal value of largest size. A coupling is the size of eQVzz/h, for the isotope's tabulated quadrupole moment Q (Stone, IAEA, INDC(NDS)-0833, 2021).", "Spin–orbit coupling is left out, which can move the gradients at and beside Ta and At. In our tests it moved some heavy elements' by next to nothing, and Bi's in Bi₂Se₃ by over half.", "We haven't compared a gradient at At with measurement, so the known error doesn't cover it.", "The gradients are those of the magnetic state, whose order, uneven filling of the orbitals or slight distortion can give a site a gradient or an asymmetry that the structure's symmetry forbids. Where it makes a site's atoms differ, the largest is given. An NQR line leaves out the hyperfine field of that order, which would split it.", "The remaining notes are on the crystal's structure and ground state.", "Nearly all the compounds of At from which the hull is built are copies of like elements' compounds, so a missing competing phase is likelier than usual.", "Spin–orbit coupling, left out unless a result names it, is strong in At. In our r²SCAN tests it raised four astatides' formation energies by 0.2 eV per At atom, lowered KAtF₄'s by as much, and narrowed the astatides' gaps by up to 0.9 eV.", "r²SCAN+rVV10 can give a metal moments that are too large, or that the real one lacks, and can choose the wrong order."], "caution": "Some of these results are doubtful; see the notes after them.", "values": {"sites": {"Ta": {"Vzz_1e21_V_per_m2": 5.07, "asymmetry": 0.38, "Vzz_axis": "at 79° to its shortest bond (to Se)", "isotope": "181Ta", "quadrupole_coupling_size_MHz": 389, "highest_NQR_line_MHz": 82.1}, "Se": {"Vzz_1e21_V_per_m2": 2.26, "asymmetry": 0.15}, "At": {"Vzz_1e21_V_per_m2": -37.7, "asymmetry": 0.07}}}, "structure": {"cell": {"a": 10.95}, "sites": [["Ta", "16e", 0.0952, 0.0952, 0.0952], ["Se", "16e", 0.8687, 0.8687, 0.8687], ["At", "16e", 0.3744, 0.3744, 0.3744]], "relaxed_in": "r²SCAN+rVV10", "starting_structure": "a guess, made by putting other elements into another crystal's structure, with its cell estimated from like compounds, by learned potentials and a fit to DFT's volumes"}, "ground_state": {"method": "r²SCAN+rVV10", "program": "dft", "energy_above_hull_meV_per_atom": 0, "magnetic_order": "antiferromagnetic", "kind_of_order_is_decided_in_this_method": false}, "notes_on_the_results": {"notes": ["By Löwdin's projections, Ta's d orbitals hold 4.02 electrons, and dxy + dx²−y² − (dxz + dyz)/2 − dz² is +0.11, with z along the axis of Vzz. These counts move charge from anions to cations, so they compare only between sites with like neighbours, and to about 0.03 electron. A positive imbalance makes Vzz more positive, but uneven p orbitals, which aren't counted, often outweigh it.", "At Se and At, a coarser mesh of k-points may change the gradient by up to a quarter, or by 0.04 × 10²¹ V/m² where it is small.", "The remaining notes are on the crystal's structure and ground state.", "The magnetic order is undecided, since the lowest states are too close to rank with confidence.", "In its magnetic order, a distortion strains the crystal by up to 0.5% and shifts atoms by up to 0.04 Å, which is averaged out in the structure that is given.", "Spin–orbit coupling takes the ground state's density of states at the Fermi level from 0.64 to 0.49 per eV per atom."]}, "run_times": {"this_property": ["r²SCAN+rVV10 single point with electric field gradients, 2 runs (24 atoms, spin-polarised): 43 s (150 k-points) and 69 s (294 k-points) on 16 vCPUs (AMD EPYC).", "r²SCAN+rVV10 single point (24 atoms, 216 k-points, spin-polarised): 81 s on 16 vCPUs (AMD EPYC).", "Together these used 51 vCPU-minutes."]}}